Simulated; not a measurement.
{"formula": "ScFe5Al7", "space_group": "Imm2", "property": "magnetic ground state among collinear orders", "method": {"name": "r²SCAN", "program": "dft", "known_error": "On metals of V to Ni other than oxides and halides in our tests, it told rightly whether a magnet has a net moment or is an antiferromagnet in 82 of 96, made strong magnets' net moments 14% too large on average, and gave moments to 13 of 22 that have no magnetic order. Its competing phases and elements may have used any of our builds. Put on one zero, their energies agreed within 0.13 meV per atom in nine of ten, but about one magnetic run in fifty ended in another state."}, "notes": ["The moments are spins alone, and a site's is that within a sphere whose radius is about 0.4 of its atom's shortest bond.", "A label such as Fe1 counts that element's sites, in the structure's order.", "Moments that are too large can reverse the polarisation's sign, as they do in iron.", "In our tests r²SCAN made most magnetic metals' net moments too large, a few by over half. A weak moment can be several times too large, and even a large one may not be real."], "caution": "Some of these results are doubtful; see the notes after them.", "values": {"magnetic_order": "ferromagnetic", "kind_of_order_is_decided_in_this_method": true, "net_moment_μB_per_formula_unit": 10.2, "magnetisation_T": 0.65, "site_moments_μB": {"Sc": -0.18, "Fe1": 2.66, "Fe2": 2.15, "Al1": -0.04, "Al2": -0.04, "Al3": -0.05, "Al4": -0.06, "Al5": -0.05}, "spin_polarisation_at_fermi_level_percent": -17, "list_of_orders": [{"order": "parallel spins", "energy_meV_per_magnetic_atom": 0}, {"order": "spins opposed in none of the Fe2–Fe2 pairs at 2.48 Å, none of the Fe1–Fe2 pairs at 2.49 Å, 1/4 of the Fe2–Fe2 pairs at 4.30 Å and half of the Fe1–Fe2 pairs at 4.85 Å", "energy_meV_per_magnetic_atom": 17.3}, {"order": "spins opposed in none of the Fe2–Fe2 pairs at 2.48 Å, none of the Fe1–Fe2 pairs at 2.49 Å, half of the Fe2–Fe2 pairs at 4.30 Å and all of the Fe1–Fe2 pairs at 4.85 Å", "energy_meV_per_magnetic_atom": 26}]}, "structure": {"cell": {"a": 4.955, "b": 8.586, "c": 8.594}, "sites": [["Sc", "2a", 0, 0, 0], ["Fe", "2b", 0, 0.5, 0.2696], ["Fe", "8e", 0.2494, 0.2504, 0.7548], ["Al", "2a", 0, 0, 0.3421], ["Al", "2a", 0, 0, 0.6692], ["Al", "2b", 0, 0.5, 0.7294], ["Al", "4d", 0, 0.2954, 0.4994], ["Al", "4d", 0, 0.3395, 0.01]], "relaxed_in": "r²SCAN", "starting_structure": "a calculated one from the Alexandria database"}, "ground_state": {"method": "r²SCAN", "program": "dft", "energy_above_hull_meV_per_atom": 0}, "notes_on_the_results": {"notes": ["By their coarse meshes of k-points, the list's energies can be several meV off.", "The polarisation is averaged over about 0.1 eV, and is negative since it favours the minority spin.", "This is the lowest state found from 19 collinear starts. The list's distances and energies, per Fe, are from rougher runs with fewer k-points, on the structure relaxed from parallel spins. With the two compared states relaxed and with the full k-points, the best other state of short period (spins opposed in none of the Fe2–Fe2 pairs at 2.48 Å, none of Fe1–Fe2 at 2.49 Å, half of Fe2–Fe2 at 4.30 Å and all of Fe1–Fe2 at 4.85 Å) lies 24 meV per Fe higher. An order that turns over less often, as with two layers up and two down, or unevenly, as with one spin in four, lies closer to parallel spins, at +16.8 meV per Fe with the full k-points, but isn't counted as the best other state. The list leaves out further states, from +32 up."]}}